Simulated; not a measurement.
{"formula": "BaO", "space_group": "Fm-3m", "property": "the cohesive energy", "method": {"name": "diffusion Monte Carlo on cohesion, starting from the crystal as relaxed in r²SCAN", "program": "QMCPACK 4.4.0; Quantum ESPRESSO 7.5", "as_run": ["QMCPACK calculated the energy by diffusion Monte Carlo, with the nodes of LDA's orbitals, for the structure that r²SCAN relaxed, and moved no atom."], "by_quantity": ["cohesive energy: diffusion Monte Carlo"], "in_general": "Fixed-node diffusion Monte Carlo on LDA's orbitals with ccECP pseudopotentials, extrapolated from two supercells and two time steps, without vibrations or spin–orbit coupling. In our tests this set-up missed twelve simple crystals' measurements without zero-point energy (Goldzak et al., 2022) by 0.05 eV per atom on average and 0.12 at most. r²SCAN's average was 0.06. This set-up missed some compounds of Ti or later groups' metals by up to 0.8. Quantum ESPRESSO gives the crystal's orbitals and size corrections, and QMCPACK its energy. The free atoms are QMCPACK's on PySCF's orbitals, or PySCF's alone for H, Li, Be, Na and Mg. Our own scripts extrapolate the energies.", "caveats": ["The error is that of the walks' statistics and of the extrapolation from two supercells to an endless crystal, with an allowance for the fixed nodes and the pseudopotentials. That allowance, 0.06 eV per atom, mostly cancels between two forms of one formula. But a run scatters by about 0.02, or about its statistical error where that is larger, and such scatter doesn't cancel."]}, "notes": ["QMCPACK calculated the energy by diffusion Monte Carlo, with the nodes of LDA's orbitals, for the structure that r²SCAN relaxed, and moved no atom.", "The error is that of the walks' statistics and of the extrapolation from two supercells to an endless crystal, with an allowance for the fixed nodes and the pseudopotentials. That allowance, 0.06 eV per atom, mostly cancels between two forms of one formula. But a run scatters by about 0.02, or about its statistical error where that is larger, and such scatter doesn't cancel. The statistical error is a chosen aim, which longer walks would lower."], "values": {"cohesive_energy_by_diffusion_Monte_Carlo_in_eV_per_atom": 5.04, "correction_by_diffusion_Monte_Carlo_to_the_cohesive_energy_in_eV_per_atom": -0.16}, "structure": {"cell": {"a": 5.544}, "sites": [["Ba", "4a", 0, 0, 0], ["O", "4b", 0.5, 0.5, 0.5]], "relaxed_in": "r²SCAN", "starting_structure": "a measured one from the Crystallography Open Database"}, "notes_on_the_results": {"notes": ["Cohesive energy by diffusion Monte Carlo: 5.04 ± 0.08 eV per atom, from free atoms with the same pseudopotentials, without zero-point motion.", "r²SCAN itself gives 5.20 eV per atom, so the correction by diffusion Monte Carlo is −0.16 ± 0.08.", "The walks were in supercells of 8 and 32 atoms at a time step of 0.025 Ha⁻¹, and in the smaller at 0.05 too. Their cohesive energies were first corrected in LDA, by +0.041 and −0.022 eV per atom for their k-points, and by −0.831 and −0.208 for their size, after Kwee, Zhang and Krakauer (2008). The extrapolation to an endless crystal then changes the larger's by +0.020, and that to no time step by −0.082. The walks' statistics alone give an error of 0.039."], "on_the_method": {"uncertainty_of_the_calculation": {"cohesive energy": "0.08 eV per atom"}}}, "run_times": {"this_calculation": ["Quantum ESPRESSO, LDA ground states without and with the KZK finite-size correction (2 atoms, 288 k-points, 420 Ry cutoff): 2.3 min on 16 vCPUs (AMD EPYC)."]}}